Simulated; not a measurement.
{"formula": "Sr3GeO5", "space_group": "P-43m", "property": "spin–orbit splittings at the band edges", "method": {"name": "r²SCAN with spin–orbit coupling", "program": "dft", "known_error": "In our tests on 11 semiconductors with no atom heavier than tellurium, r²SCAN's split-off energies were typically 5% under the measured ones (in Carrier and Wei, arXiv:cond-mat/0403409), while its gaps are usually too narrow, and its spin splittings have had only one test against measurement (Sakano et al., arXiv:1205.3005)."}, "notes": ["The bands, and so the gap, were made self-consistent with spin–orbit coupling, with no atom moved.", "The remaining notes are on the crystal's structure and ground state.", "The gap in r²SCAN is typically 20 to 30% too narrow, by our tests."], "caution": "The crystal's structure or ground state is in some doubt; see the notes after the results.", "values": {"r²SCAN_gap_without_the_coupling_eV": 2.88, "r²SCAN_gap_with_the_coupling_eV": 2.88, "valence_top_at": "Γ", "conduction_bottom_at": "Γ", "valence_split_off_energy_eV": 0.008, "valence_spin_splitting_meV": 0, "conduction_spin_splitting_meV": 0, "conduction_spin_splitting_coefficient_α_eV_Å": "under 0.05"}, "structure": {"cell": {"a": 5.303}, "sites": [["Sr", "3c", 0, 0.5, 0.5], ["Ge", "1a", 0, 0, 0], ["O", "1b", 0.5, 0.5, 0.5], ["O", "4e", 0.1909, 0.1909, 0.1909]], "relaxed_in": "r²SCAN", "starting_structure": "a calculated one from the Open Quantum Materials Database"}, "ground_state": {"method": "r²SCAN", "program": "dft", "energy_above_hull_meV_per_atom": 74, "magnetic_order": "none"}, "notes_on_the_results": {"notes": ["Without the coupling, the valence edge at Γ is a threefold level. With it, the edge there is fourfold, counting spins, and a twofold level lies 8.2 meV lower, which is the split-off energy.", "Without the coupling, the conduction edge isn't a threefold level that lies clear of the other bands, so it gets no split-off energy.", "Spins at the valence edge: the band's two branches lie within 1 meV of each other. At Γ the level is fourfold, or nearly, so no one linear coefficient describes it.", "Spins at the conduction edge: the band's two branches lie within 1 meV of each other. Near Γ they have no splitting that is linear in k, or one with a coefficient under 0.05 eV Å.", "The remaining notes are on the crystal's structure and ground state.", "Another structure of this formula, one from the Materials Project in space group P4/ncc, lies 68 meV per atom below the crystal."]}, "run_times": {"this_property": ["r²SCAN+SOC single point with band energies (9 atoms, 54 k-points, with a search for the band edges over many further k-points): 13 s on 16 vCPUs (AMD EPYC)."]}}